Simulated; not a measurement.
{"formula": "KLiInAs2", "space_group": "C2/m", "property": "spin–orbit splittings at the band edges", "method": {"name": "r²SCAN with spin–orbit coupling", "program": "dft", "known_error": "In our tests on 11 semiconductors with no atom heavier than tellurium, r²SCAN's split-off energies were typically 5% under the measured ones (in Carrier and Wei, arXiv:cond-mat/0403409), while its gaps are usually too narrow, and its spin splittings have had only one test against measurement (Sakano et al., arXiv:1205.3005)."}, "notes": ["The bands, and so the gap, were made self-consistent with spin–orbit coupling, with no atom moved.", "The crystal has an inversion, which with time reversal keeps every level twofold, so no band's spins are split.", "Coordinates of k are in the reciprocal axes of the conventional cell."], "caution": "The crystal's structure or ground state is in some doubt; see the notes after the results.", "structure": {"cell": {"a": 13.698, "b": 4.539, "c": 8.642, "beta": 112.3}, "sites": [["K", "4i", 0.2062, 0, 0.1521], ["Li", "4i", 0.3495, 0, 0.5666], ["In", "4i", 0.0127, 0, 0.7025], ["As", "4i", 0.1598, 0, 0.5778], ["As", "4i", 0.4553, 0, 0.1021]], "relaxed_in": "r²SCAN+rVV10", "starting_structure": "a calculated one from the Alexandria database"}, "values": {"r²SCAN_gap_without_the_coupling_eV": 0.33, "r²SCAN_gap_with_the_coupling_eV": 0.32, "valence_top_at": "zone-boundary point k = (0, 0, 0.5)", "conduction_bottom_at": "near k = (0.36, 0, −0.34)", "valence_spin_splitting_meV": 0, "valence_spin_splitting_coefficient_α_eV_Å": 0, "conduction_spin_splitting_meV": 0, "conduction_spin_splitting_coefficient_α_eV_Å": 0}, "ground_state": {"method": "r²SCAN+rVV10", "program": "dft", "energy_above_hull_meV_per_atom": 39, "magnetic_order": "none"}, "notes_on_the_results": {"notes": ["Without the coupling, neither edge is a threefold level that lies clear of the other bands, so no split-off energy is given.", "The remaining notes are on the crystal's structure and ground state.", "In r²SCAN+rVV10, a gap as narrow as this crystal's is often half the real one, or less."]}, "run_times": {"this_property": ["r²SCAN single point, 2 runs (10 atoms): 7 s (36 k-points) and 20 s (200 k-points) on 4 vCPUs (Intel Xeon).", "r²SCAN single point with band energies (10 atoms, 108 k-points, bands at 179 k-points): 10 s on 16 vCPUs (Intel Xeon).", "r²SCAN single point with band energies, 3 runs (10 atoms, 108 k-points): from 17 s (bands at 30 k-points) to 21 s (bands at 45 k-points) on 4 vCPUs (Intel Xeon), summing to 56 s.", "r²SCAN+SOC single point with band energies (10 atoms, 72 k-points, with a search for the band edges over many further k-points): 12 s on 16 vCPUs (Intel Xeon).", "Together these used 11 vCPU-minutes."]}}